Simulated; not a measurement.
{"formula": "SrCa3O4", "space_group": "Pm-3m", "property": "point defect", "of": {"defect": "Sr vacancy"}, "method": {"name": "HSE06 supercell at one k-point, with the atoms held where r²SCAN left them after a search in PBEsol, and corrected for its size", "program": "VASP 6.6.1, with our DFT code for the band gap and the permittivities, and pydefect 0.10.1 for the correction", "known_error": "This sort of defect wasn't checked systematically, but donors' levels deeper than 0.1 eV were 0.3 eV from measured ones on average, and anion vacancies' 0.5 eV; it binds localised holes less deeply than our study in r²SCAN, by up to 2 eV in the widest gaps."}, "notes": ["VASP then ran HSE06 on six of the defect's structures and on the perfect cell, with the atoms held. Those are the states that were stable in r²SCAN or might become so, and the hybrid hasn't tested any other charge. The valence-band top is the perfect cell's highest level, moved by r²SCAN's step from its k-point to the true top, and the gap of 5.0 eV is HSE06's by our DFT code.", "At a charge of 0 or above, the vacancy's holes can bond the anions around it in many ways. So further starting structures brought those anions together, or moved one towards the empty site. The most promising new structures, if any, were also relaxed in r²SCAN, and count where it finds them clearly lower. A still lower one isn't ruled out.", "Each charge's spin was chosen at a k-point that splits degenerate levels, and in PBEsol unless another came close there, so a higher one may be the true one. Only the nearest neighbours are listed, so longer bonds may be left out.", "The remaining notes are on the crystal's structure and ground state.", "The gap in r²SCAN is typically 20 to 30% too narrow, by our tests."], "caution": "Some of these results are doubtful; see the notes after them.", "values": {"host_band_gap_eV": 5.03, "stable_charges": [2, 0, -1, -2], "further_charges_may_be_stable": true, "transition_levels": [{"charges": "+2/0", "above_valence_band_eV": 0.43, "below_conduction_band_eV": 4.6}, {"charges": "0/-1", "above_valence_band_eV": 0.83, "below_conduction_band_eV": 4.2}, {"charges": "-1/-2", "above_valence_band_eV": 1.07, "below_conduction_band_eV": 3.96}]}, "structure": {"cell": {"a": 4.901}, "sites": [["Sr", "1a", 0, 0, 0], ["Ca", "3c", 0, 0.5, 0.5], ["O", "1b", 0.5, 0.5, 0.5], ["O", "3d", 0.5, 0, 0]], "relaxed_in": "r²SCAN", "starting_structure": "a calculated one from the Materials Project"}, "ground_state": {"method": "r²SCAN", "program": "our DFT code", "energy_above_hull_meV_per_atom": 45, "magnetic_order": "none"}, "notes_on_the_results": {"notes": ["Charges from +2 to −2 were calculated, in a supercell of 64 atoms whose images lie 9.8 Å apart. There, at one mean-value k-point, away from Γ, VASP relaxed 21 defect structures with PBEsol, and then, with r²SCAN, the best at each charge that the defect held. A relaxation stops, often at its first step in the second functional, once it is predicted to gain under 4 meV more in the first or 8 meV in the second, and that gain is counted. One that runs out of steps may have up to 50 meV left. The size correction (after Kumagai and Oba) uses a static permittivity of 18.2.", "As the Fermi level rises through the gap, the defect's charge goes from +2 to 0, then −1, then −2. (+2/0) lies 0.43 eV above the valence-band top and 4.60 eV below the conduction-band bottom. It takes more than one electron at once (negative U), and there the charge +1 lies 0.31 eV higher. (0/−1) lies 0.83 eV above the valence-band top and 4.20 eV below the conduction-band bottom. (−1/−2) lies 1.07 eV above the valence-band top and 3.96 eV below the conduction-band bottom.", "Counting from the valence-band top, the study from r²SCAN's energies, in the same gap, has (0/−1) unsettled at 0.87 eV; (−1/−2) at 1.55 eV. That study's energy at a charge of −1 isn't plain r²SCAN's, whose self-interaction tends to spread a carrier. The trapped hole's energy is taken from its orbital, as calculated in the same structure without that carrier.", "At a charge of −2, its 6 nearest O (at first 2.45 Å away) move about 0.05 Å outwards. At a charge of −1, with one unpaired electron and 63% of the atoms' spin on one O, its 6 nearest O (at first 2.45 Å away) move about 0.05 Å outwards. At a charge of 0, with two unpaired electrons and 94% of the atoms' spin on six O, its 6 nearest O (at first 2.45 Å away) move about 0.05 Å outwards. At a charge of +2, one O atom nearby moves 2.1 Å, into the empty site, and then has 2 O at 1.50 Å.", "At a charge of +1, HSE06 leaves a force of 1.3 eV/Å, net of any in the perfect cell, on an atom of a localised state that misses being stable by 0.31 eV, so that state might gain up to some tenths of an eV by relaxing. With self-interaction taken out, the study in r²SCAN traps a hole 1.55 eV from the valence-band top, at a charge of −1. Methods can differ by half an eV or more on such a carrier, even on one structure.", "The study in r²SCAN has these doubts, which the hybrid hasn't tested. With the Fermi level at the conduction-band bottom, Ca on Sr's site and a distant vacancy of Ca together cost 1.3 eV less, so there this vacancy may turn into such a pair.", "In the study in r²SCAN, the last hole at a charge of +2 is bound hardly more deeply, if at all, than one that traps itself in the perfect crystal, which gains 0.41 eV with its self-interaction avoided. So it may belong or pass to the host, and that charge may not be stable. HSE06 often makes so wide a gap too narrow, by a few tenths of an eV or, in the widest, by over 2 eV, so levels may lie further from one edge or both than is given, and one just inside the true gap may be missed."]}, "run_times": {"this_property": ["Our DFT code, r²SCAN single point (8 atoms, 5×5×5 k-mesh): 4 s on 4 vCPUs (Intel Xeon 6975P-C).", "Our DFT code, HSE06 single point (8 atoms, 54 k-points): 6 s on 16 vCPUs (Intel Xeon).", "Our DFT code, r²SCAN single point with band energies (8 atoms, 256 k-points, bands at 4 k-points): 6 s on 4 vCPUs (Intel Xeon 6975P-C).", "Our DFT code, r²SCAN DFPT Γ-point phonons, permittivity and Born charges with their ground state (8 atoms, 5×5×5 k-mesh, further k-points of its own for the field's response): 37 s on 4 vCPUs (Intel Xeon Platinum 8375C).", "pydefect, finite-size charge corrections, 30 runs: 2 to 5 s each on 4 vCPUs, summing to 78 s.", "Its runs, timed or not, include those on the perfect crystal, and the semilocal search for the defect's structures."]}}